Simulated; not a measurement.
{"material": "amorphous Si₂₃Te₅₁Se₂₆", "nominal_atomic_percent": {"Se": 26.0, "Si": 23.0, "Te": 51.0}, "how_its_cells_were_made": "A learned potential (a NEP) cooled 6 melts of about 100 atoms (starting temperature 1200 K) at 0.7 K/ps, under 0.3 GPa, and another, PET-MAD, annealed them. VASP, in r²SCAN+rVV10 without spin, then relaxed each glass's atoms and volume at 0 K. The melts were cooled under a load, which was chosen to bring six trial glasses near their measured densities. So fast a quench leaves more disorder than a real glass has, and the composition may really crystallise or unmix.", "cell": "Number 2 of 6. One cell's values scatter about the glass's.", "atoms_in_the_cell": {"Se": 26, "Si": 23, "Te": 51}, "structure": {"method": "A learned potential's quench, last relaxed in r²SCAN+rVV10 by our DFT code.", "cubic_cell_side_angstrom": 15.06, "positions_angstrom": {"Se": [[0.34, 9.62, 7.26], [11.19, 5.24, 4.65], [7.81, 3.29, 4.94], [9.92, 11.58, 1.94], [3.71, 13.77, 2.57], [4.78, 1.19, 5.02], [1.74, 6.22, 8.64], [2.53, 10.76, 0.49], [13.95, 4.74, 1.96], [1.06, 13.54, 13.89], [10.74, 2.1, 6.46], [14.08, 5.0, 11.09], [10.91, 14.64, 3.43], [13.85, 8.45, 10.59], [7.5, 0.1, 6.98], [1.37, 7.33, 1.16], [13.3, 7.31, 14.0], [13.05, 12.14, 10.58], [1.62, 14.23, 10.0], [3.17, 1.27, 12.67], [1.98, 3.52, 5.99], [4.39, 1.65, 8.69], [1.77, 7.42, 12.43], [7.9, 3.02, 8.85], [13.47, 6.29, 7.44], [14.35, 0.94, 11.9]], "Si": [[1.33, 15.0, 12.14], [10.8, 12.31, 10.09], [13.05, 13.85, 9.01], [0.49, 1.79, 6.32], [8.48, 2.15, 6.8], [10.08, 3.22, 4.58], [9.42, 13.81, 1.96], [8.19, 10.78, 3.21], [14.62, 6.96, 12.16], [0.81, 9.54, 4.98], [3.92, 6.76, 8.2], [0.44, 7.35, 7.12], [6.62, 1.11, 8.84], [2.09, 6.21, 14.35], [14.69, 0.29, 9.71], [3.05, 2.5, 4.25], [11.86, 5.56, 2.49], [2.31, 11.98, 2.45], [13.08, 6.5, 9.66], [14.21, 6.82, 1.0], [5.58, 12.94, 1.52], [3.0, 12.3, 13.9], [3.97, 0.21, 6.96]], "Te": [[7.11, 14.59, 2.66], [10.25, 5.62, 12.26], [10.71, 14.74, 9.44], [4.22, 4.3, 2.92], [14.08, 1.8, 4.29], [6.84, 9.05, 6.14], [6.56, 2.04, 15.01], [1.28, 1.43, 2.71], [0.84, 4.04, 14.07], [13.11, 0.97, 0.19], [10.98, 9.7, 12.78], [9.37, 11.86, 12.11], [5.26, 13.4, 14.1], [9.15, 8.5, 3.98], [12.24, 3.31, 14.12], [4.56, 5.83, 14.46], [6.61, 2.83, 12.32], [14.09, 10.58, 3.48], [7.26, 7.02, 9.74], [3.05, 10.49, 4.35], [12.41, 8.03, 2.33], [0.94, 7.02, 4.71], [4.9, 5.86, 10.38], [10.58, 6.13, 9.54], [9.27, 14.75, 14.7], [13.39, 13.04, 6.67], [14.44, 2.47, 8.45], [4.41, 12.84, 7.59], [8.01, 6.71, 2.23], [6.08, 10.47, 1.85], [9.45, 2.96, 12.6], [5.26, 8.57, 13.95], [11.76, 14.13, 13.74], [2.93, 11.19, 11.63], [5.38, 10.02, 11.52], [10.65, 12.32, 6.18], [7.67, 7.11, 13.1], [6.81, 14.64, 10.85], [9.42, 8.54, 14.73], [3.94, 2.72, 0.63], [10.16, 4.7, 0.81], [4.3, 9.13, 7.62], [10.21, 10.62, 8.3], [6.71, 12.41, 9.12], [7.34, 6.26, 6.92], [7.53, 11.92, 5.31], [10.56, 2.02, 2.42], [0.13, 13.07, 3.01], [4.92, 5.06, 6.57], [1.57, 14.6, 6.49], [2.24, 3.44, 11.75]]}}, "density": {"method": "The volume that VASP's r²SCAN+rVV10 gave after the learned potential's quench.", "known_error": "It was about 4% under the measured density in 32 chalcogenide glasses and films.", "g_per_cm3": 4.48}, "thermal_conductivity": {"method": "Calculated by the harmonic theory of Allen and Feldman, in r²SCAN+rVV10 without spin, by our plane-wave PAW DFT code. That relaxed the cell's atoms again at its volume, to 0.003 eV/Å, and found its force constants by perturbation theory, at 300 eV and Γ. They were interpolated to 4×4×4 wavevectors, with the long-ranged forces of the Born charges. A mode's diffusivity sums its couplings to the others by the heat flux, and we gave that sum's delta function a Gaussian's standard deviation of 0.35 meV, which is four spacings of the lower half of the modes. The modes have Bose–Einstein statistics, and the structure is frozen at every temperature. Anharmonicity, the long free paths of sound waves, any electrons' heat and a film's interfaces are left out.", "known_error": "It usually reads low, and it failed its check on changes. For about 35 chalcogenide glasses and films at room temperature, it gave a median of about 0.75 of the measured value, and 0.6 to 1.15 for eight in ten. Most bulk selenides read about 0.7, as did Ge₂Sb₂Te₅, the best-measured film, while one laboratory's films and two Te-rich glasses mostly read high. It followed the changes among bulk Ge–Ga–Se glasses, but among like tellurides it did worse than assuming none. Other temperatures are unchecked, and many such glasses soften or crystallise below 600 K.", "at_300_k_w_per_m_k": 0.115, "along_x_y_and_z_at_300_k_w_per_m_k": [0.116, 0.0998, 0.13], "by_temperature_w_per_m_k": {"100 K": 0.103, "150 K": 0.109, "200 K": 0.112, "250 K": 0.114, "300 K": 0.115, "400 K": 0.116, "500 K": 0.117, "600 K": 0.117}}, "dielectric_response": {"method": "Perturbation theory in r²SCAN+rVV10 by our DFT code, on one shifted k-point, with the ions' part from the harmonic modes at Γ. One soft mode can dominate that part in a cell.", "known_error": "These weren't checked against measurements, and defect levels in a quenched cell's gap can inflate them. In 99 chalcogenide cells the electronic constant was a median 6% above that of a method in VASP, and the static one 9%.", "electronic_dielectric_constant": 8.96, "static_dielectric_constant": 17.4, "mean_born_charges_e": {"Se": -1.47, "Si": 2.3, "Te": -0.29}}, "run_times": ["r²SCAN+rVV10 relaxation, perturbation theory with a field and Allen–Feldman sums in our DFT code (100 atoms): 2,672 s on 16 vCPUs (AMD EPYC)."]}